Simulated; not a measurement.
{"formula": "Cd2GeSiP4", "space_group": "I-4", "property": "large polarons", "method": {"name": "r²SCAN, by Fröhlich's model and Feynman's solution of it, from the band masses, the Born charges and the vibrations at Γ", "program": "dft", "known_error": "In our tests on six simple semiconductors and halides, the electrons' coupling lay within 20% of the value that follows from measurements in five (listed by Devreese, arXiv:cond-mat/0004497) and was half of it in CuCl (whose measured phonon we took from memory), and holes, edges of d or f bands and compounds of Pb, Bi or Po weren't tested."}, "notes": ["Masses are in electron masses, at the polar phonons' energy from each band edge, and α is the Fröhlich coupling. The model leaves out short-range forces, which can trap a carrier whatever its α.", "Here k is in the reciprocal vectors of the cell that is given.", "The remaining notes are on the crystal's structure and ground state.", "The gap in r²SCAN is typically 20 to 30% too narrow, by our tests."], "structure": {"cell": {"a": 5.73, "c": 10.643}, "sites": [["Cd", "2a", 0, 0, 0], ["Cd", "2c", 0, 0.5, 0.25], ["Ge", "2b", 0, 0, 0.5], ["Si", "2d", 0, 0.5, 0.75], ["P", "8g", 0.2101, 0.256, 0.628]], "relaxed_in": "r²SCAN", "starting_structure": "a calculated one from the Open Quantum Materials Database"}, "values": {"electron_frohlich_coupling": 0.195, "electron_polaron_binding_meV": 7.7, "electron_polaron_mass_m_e": 0.29, "hole_frohlich_coupling": 0.216, "hole_polaron_binding_meV": 8.5, "hole_polaron_mass_m_e": 0.39, "mean_longitudinal_polar_phonon_meV": 40}, "ground_state": {"method": "r²SCAN", "program": "dft", "energy_above_hull_meV_per_atom": 0, "magnetic_order": "none"}, "notes_on_the_results": {"notes": ["ε∞ is 10.21 and ε₀ is 12.7, and 1/ε∞ − 1/ε₀, as a mean over directions, is 0.0192. The longitudinal polar modes that screen most lie between 17 and 59 meV. One mean stands for them only roughly.", "Electrons, at the zone-boundary point k = (0.5, 0.5, 0): the conductivity mass is 0.27, and α uses ⟨√m⟩² = 0.29. Summed over the polar modes, α is 0.20, and with a mean phonon of 39 meV the length √(ħ/2mω) is 18.4 Å. The polaron is bound by 7.7 meV, and its mass is 0.29. By direction and band, the masses run from about 0.17 to 0.63 or more, so one mass stands for them only roughly. Another valley at a point near k = (0, 0, 0.08), 0.06 eV further from the gap, is left out.", "Holes, at Γ: the conductivity mass is 0.37, and α uses ⟨√m⟩² = 0.35. Summed over the polar modes, α is 0.22, and with a mean phonon of 39 meV the length √(ħ/2mω) is 16.7 Å. The polaron is bound by 8.5 meV, and its mass is 0.39. With the band's anisotropy, the coupling adds to the polaron's mass, to first order, as α = 0.24 would in a round band. By direction and band, the masses run from about 0.14 to 0.50 or more, so one mass stands for them only roughly.", "Each band within 0.12 eV of an edge is calculated out to 0.4 Å⁻¹ from it, and interpolated smoothly between the calculated directions. The conductivity mass is from the carriers' mean squared speed in those bands, by Boltzmann's weights. Their kT is set to two fifths of the phonons' energy, so that a parabolic band's current would be carried at that energy.", "For the coupling and the range of masses, a band is taken as a parabola in each direction, which understates α and the polaron's mass where it flattens further out. Where it doesn't reach the phonons' energy, the parabola is fitted where it comes nearest to that, and is rough. In the coupling, a split-off band counts by its Boltzmann factor at 300 K, or is left out if it's over 0.04 eV away and flat in some direction. A polaron's mass is the conductivity mass times the factor that Feynman's whole solution gives for the ellipsoid that best fits its band."]}, "run_times": {"this_property": ["r²SCAN DFPT Γ-point phonons, permittivity and Born charges with their ground state (8 atoms, 5×5×5 k-mesh, 6×6×6 k-mesh for the field's response in a reduced basis): 5.0 min on 16 vCPUs (AMD EPYC).", "r²SCAN single point with band energies, 5 runs (8 atoms, 4×4×4 k-mesh): from 5 s (bands at 9 k-points) to 18 s (bands at 91 k-points) on 4 vCPUs (AMD EPYC), summing to 52 s.", "Together these used 83 vCPU-minutes."]}}